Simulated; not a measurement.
{"formula": "ErMn2O5", "space_group": "Pbam", "property": "lattice thermal conductivity", "of": {"temperature_K": 300}, "method": {"name": "the phonons' Boltzmann equation with three-phonon, four-phonon and isotope scattering but none by spins, and wave-like tunnelling between branches, on forces from r²SCAN+U", "program": "Our DFT code, phono3py 4.13 and FourPhonon 1.3, with our own scripts for the force constants", "known_error": "In our test of r²SCAN near 300 K on 44 crystals that are bonded in three dimensions, it lay typically 13% above single crystals' measured values and 50% above polycrystals', and one in ten was off by a factor of 2. None of those was a metal or a magnet, or held hydrogen."}, "notes": ["The conductivity is a mean over directions, for the perfect lattice as it is at 0 K, whether or not that survives to this temperature.", "The force constants were fitted to the forces in 22 randomly displaced supercells, with Born charges found by perturbation theory in our DFT code with PBEsol+U, on the crystal as relaxed in that, with a U of 3.9 eV on Mn.", "The strongest bonds set the cubic forces' share, which says little of a loosely held atom.", "The carriers' medians are weighted by the heat that each mode carries, and that of the free path needn't be the product of the other two. These medians follow whichever modes still carry the heat, so more scattering can raise them.", "Branches are counted from the lowest at each wavevector.", "The phonons' mesh has 175 wavevectors, and a listed mode's share of the heat is that of all its equivalent wavevectors together. The modes nearest Γ also stand for the longer waves that the mesh misses, so their shares, and those of the lowest frequencies, depend on the mesh.", "Tunnelling between branches is in the conductivity, and is left out of the shares of the heat and of the medians.", "The 4f levels of Er, which scatter phonons and hold heat in a real crystal, are left out.", "An element's sites are numbered in the order in which the structure lists them.", "The heat capacity and the diffusivity too are the vibrations' alone.", "Wavevectors q are in the reciprocal axes of the conventional cell.", "Our tests of these vibrations against measurement had no crystal with a partly filled 4f shell in the core.", "The remaining notes are on the crystal's structure and ground state.", "Er is calculated as trivalent, with its 4f electrons held in the core, so their moment and levels are left out. Its PAW file is pslibrary's, regenerated with an added f projector that was set by agreement with VASP.", "In our tests on oxides, the gap in r²SCAN with a U missed measured ones by 0.5 eV on average, and was about as often too wide as too narrow.", "r²SCAN+U can choose the wrong magnetic order, or give one to a crystal that really has none."], "structure": {"cell": {"a": 7.182, "b": 8.44, "c": 5.674}, "sites": [["Er", "4g", 0.1361, 0.3291, 0], ["Mn", "4e", 0, 0, 0.2538], ["Mn", "4h", 0.0862, 0.6514, 0.5], ["O", "4f", 0, 0.5, 0.2692], ["O", "4g", 0.1642, 0.0573, 0], ["O", "4h", 0.1509, 0.0693, 0.5], ["O", "8i", 0.1078, 0.7939, 0.2405]], "relaxed_in": "r²SCAN+U (U = 1.7 eV on Mn)", "starting_structure": "a measured one from the Crystallography Open Database"}, "values": {"conductivity_W_per_m_K": 8.9, "conductivity_by_axis_W_per_m_K": {"a": 6.9, "b": 9.2, "c": 11}, "isotopically_pure_conductivity_W_per_m_K": 9.0, "conductivity_in_100_nm_grains_W_per_m_K": 5.0, "conductivity_by_axis_within_one_100_nm_grain_W_per_m_K": {"a": 3.6, "b": 5.3, "c": 6.1}, "frequency_below_which_heat_is_carried_in_100_nm_grains_cm-1": {"50%": 78, "90%": 289}, "percent_of_heat_by_the_lowest_three_branches_in_100_nm_grains": 60, "lattice_thermal_diffusivity_mm2_per_s": 3.2, "isochoric_heat_capacity_MJ_per_m3_K": 2.84, "heat_carriers": {"median_free_path_nm": 84, "median_speed_km_per_s": 3.3, "median_lifetime_ps": 20, "percent_of_heat_capacity_that_carries_half_the_heat": 0.47}, "frequency_below_which_heat_is_carried_cm-1": {"50%": 63, "90%": 194}, "percent_of_heat_by_frequency_cm-1": {"0 to 50": 33, "50 to 100": 45, "100 to 150": 7, "150 to 200": 5, "200 to 250": 2, "250 to 300": 2, "300 to 350": 1, "over 350": 4}, "percent_of_heat_by_branch": {"1": 25, "2": 25, "3": 27, "4": 2, "5": 1, "6": 0, "7 to 96": 20}, "modes_that_carry_the_most_heat": [{"branch": 3, "at": "q = (0, 0, 1/7)", "equivalent_wavevectors": 2, "frequency_cm-1": 60, "speed_km_per_s": 6.8, "lifetime_ps": 48, "percent_of_heat": 6.3}, {"branch": 3, "at": "q = (0, 1/5, 0)", "equivalent_wavevectors": 2, "frequency_cm-1": 57, "speed_km_per_s": 6.9, "lifetime_ps": 32, "percent_of_heat": 4.1}, {"branch": 3, "at": "q = (1/5, 1/5, 0)", "equivalent_wavevectors": 4, "frequency_cm-1": 74, "speed_km_per_s": 5.7, "lifetime_ps": 23, "percent_of_heat": 3.8}, {"branch": 1, "at": "q = (0, 0, 1/7)", "equivalent_wavevectors": 2, "frequency_cm-1": 30, "speed_km_per_s": 3.6, "lifetime_ps": 91, "percent_of_heat": 3.4}, {"branch": 2, "at": "q = (1/5, 0, 0)", "equivalent_wavevectors": 2, "frequency_cm-1": 34, "speed_km_per_s": 3.5, "lifetime_ps": 80, "percent_of_heat": 3.3}, {"branch": 2, "at": "q = (0, 1/5, 1/7)", "equivalent_wavevectors": 4, "frequency_cm-1": 48, "speed_km_per_s": 4.0, "lifetime_ps": 42, "percent_of_heat": 3.2}, {"branch": 3, "at": "q = (1/5, 0, 0)", "equivalent_wavevectors": 2, "frequency_cm-1": 50, "speed_km_per_s": 5.2, "lifetime_ps": 34, "percent_of_heat": 3.0}, {"branch": 2, "at": "q = (1/5, 1/5, 1/7)", "equivalent_wavevectors": 8, "frequency_cm-1": 57, "speed_km_per_s": 3.6, "lifetime_ps": 25, "percent_of_heat": 3.0}], "heat_capacity_weighted_anharmonic_linewidth_percent_of_frequency": 1.2, "cubic_forces_at_classical_thermal_displacements_percent_of_harmonic": 13, "four_phonon_percent_of_heat_carrying_phonons_scattering": 4, "tunnelling_percent_of_conductivity": 5}, "ground_state": {"method": "r²SCAN+U", "program": "our DFT code", "energy_above_hull_meV_per_atom": 0, "magnetic_order_without_4f_moments": "antiferromagnetic"}, "notes_on_the_results": {"notes": ["The forces are those of the antiferromagnetic state that was calculated, at 0 K. Its spins or orbitals then have less symmetry than the crystal, so the fit averages the force constants over their domains, and misses the harmonic forces by 0.4%. Heat that the spins carry is left out, and so is their scattering of phonons. That scattering would lower the lattice's part, above all where the spins are disordered. In our test at 300 K, MnF₂, MnO and MnTe, and NiO and Fe₂O₃ with a U, came out at 0.7 to 1.4 times their measured conductivities, but Cr₂O₃ at 3.4 times.", "The conductivity would be 4% higher without four-phonon scattering, and unchanged in the relaxation-time approximation.", "Our own correction for the longest sound waves, which phono3py's mesh samples poorly, gives 20% of the conductivity.", "The grains' walls are taken to scatter every phonon. The conductivity in grains includes 0.41 W/(m K) of tunnelling, which was calculated again with the walls' scattering added to the modes' widths. The values by axis within one grain include tunnelling.", "Tunnelling isn't calculated again for the mean values without four-phonon scattering and with one isotope of each element, but is held at 0.41 W/(m K).", "By the fitted force constants, the lowest optical mode at Γ is 96 cm⁻¹, moving the atoms mostly along a, with 57% of its kinetic energy on Er, 21% on O and 21% on Mn (16% on Mn1); and the lowest mode of the waves that double the cell, at q = (0, 1/2, 0), is 63 cm⁻¹, moving the atoms mostly along a, with 57% of its kinetic energy on Er, 24% on Mn (13% on Mn1 and 11% on Mn2) and 19% on O. A mode can be low because its atoms are heavy, so these shares needn't show which atom is held most loosely.", "A separate calculation of its harmonic spectrum, by frozen waves, found no imaginary mode at its own wavevectors."]}, "run_times": {"this_property": ["Drawing of randomly displaced supercells: 5 s on 4 vCPUs (AMD EPYC).", "Our DFT code, r²SCAN+U single point, 26 runs (spin-polarised): from 99 s (192 atoms, 3 k-points) to 21 min (320 atoms, 8 k-points) on 16 vCPUs, summing to 2.5 h.", "Our DFT code, PBEsol+U single point, 2 runs (64 atoms, 12 k-points, spin-polarised): 3.4 to 4.4 min each on 4 vCPUs (Intel Xeon).", "Our DFT code, PBEsol+U single point (64 atoms, 64 k-points, spin-polarised): 2.3 min on 16 vCPUs (Intel Xeon).", "Our DFT code, PBEsol+U search for the lowest filling of the orbitals (64 atoms, 6 k-points, spin-polarised, light settings): 75 s on 4 vCPUs (Intel Xeon).", "Our DFT code, PBEsol+U relaxation (64 atoms, 12 k-points, spin-polarised, 6 steps): 4.5 min on 16 vCPUs (AMD EPYC).", "Our DFT code, PBEsol+U single point with band energies, 3 runs (64 atoms, 64 k-points, spin-polarised): from 5.4 min (bands at 31 k-points) to 8.2 min (bands at 20 k-points) on 16 vCPUs, summing to 20 min.", "Our DFT code, PBEsol+U DFPT permittivity and Born charges with their ground state (64 atoms, 24 k-points, 96-point k-mesh for the field's response in a reduced basis, spin-polarised): 41 min on 32 vCPUs (Intel Xeon).", "phono3py and FourPhonon, phonon Boltzmann transport with three-phonon scattering and randomly sampled four-phonon processes, after a fit of force constants to given forces (32 atoms, 175 three-phonon q-points): 6.9 min on 16 vCPUs (AMD EPYC).", "Together these used 71 vCPU-hours."]}}